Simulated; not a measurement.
{"formula": "Y2Zr2N3", "space_group": "C2/m", "property": "optical response and colour of a metal", "method": {"name": "r²SCAN", "program": "dft", "known_error": "In our tests on 21 metals, its reflectance near 633 nm missed the measured one by 4 percentage points in the median, but by 19 to 28 in copper, TiN and AuAl₂, and in an earlier test by 38 in VN."}, "notes": ["The spectrum is that of independent particles, without local fields or spin–orbit coupling. The free electrons' damping isn't calculated, but taken as 0.1 eV. The transitions between bands are smeared by 0.1 eV, and their lifetimes, which would smooth peaks and dips, are left out.", "A reflectance is a flat surface's at normal incidence, and the colour is that of its mirror reflection in daylight. They and ε are means over polarisations. The film is free-standing and has that mean ε, and the sunlight is AM1.5G. The sphere is far smaller than the wavelength, and a value for a range is a mean over photon energy.", "The lowest plasmon is taken as the first energy at which ε₁ rises through zero with an ε₂ under 2, or under 5 if that zero is sharp. The strongest peak of energy loss can lie far higher. Over 8 eV ε₁ often grazes zero, so the plasmon can be many eV wide, and another zero could have counted. Its energy hasn't been tested against measurement."], "structure": {"cell": {"a": 11.471, "b": 3.399, "c": 5.756, "beta": 105.05}, "sites": [["Y", "4i", 0.3799, 0, 0.1436], ["Zr", "4i", 0.1407, 0, 0.3518], ["N", "2a", 0, 0, 0], ["N", "4i", 0.2511, 0, 0.742]], "relaxed_in": "r²SCAN", "starting_structure": "a calculated one from the Alexandria database"}, "values": {"unscreened_plasma_energy_of_free_electrons_eV": 2.72, "least_unscreened_plasma_energy_over_polarisations_eV": 2.41, "polarisation_of_plasmon_and_onset": "in the direction in which the crystal conducts best", "lowest_plasmon_eV": 12.99, "interband_onset_eV": null, "reflectance_percent": {"450 nm": 37, "550 nm": 40, "633 nm": 40, "650 nm": 42}, "permittivity_at_633_nm": {"ε1": 0.56, "ε2": 9.7}, "interband_ε2": {"0.5 eV": 45, "0.75 eV": 33, "1 eV": 23, "1.25 eV": 21, "1.5 eV": 15, "2 eV": 9.5, "3 eV": 7.4, "5 eV": 4.6}, "colour_CIELAB": {"L*": 69, "a*": -2, "b*": 2, "C*": 3}, "sunlight_absorbed_by_an_opaque_piece_percent": 52, "daylight_through_a_10_nm_film_percent": 41, "width_of_hyperbolic_range_eV": 0.0, "absorption_of_a_small_sphere_in_water_um2_per_um3": {"400 to 700 nm": 23, "700 to 1350 nm": 8.2}, "mean_interband_ε2_from_800_to_2500_nm": 26}, "ground_state": {"method": "r²SCAN", "program": "dft", "energy_above_hull_meV_per_atom": 42, "magnetic_order": "none"}, "notes_on_the_results": {"notes": ["The free electrons' plasma energy is 2.72 eV (3.1 along b, 2.6 at 21° from a and 2.4 at 36° from c). The plasmon is given for light polarised in the direction in which the crystal conducts best. That polarisation's ε₁ first rises through zero at 1.91 eV, but with an ε₂ of 7.0 that is too damped to count as a plasmon. The lowest zero that is sharp, or has little loss, is the plasmon at 12.99 eV.", "For light polarised in the direction in which the crystal conducts best, the ε₂ of the transitions between bands is already over 1 at 0.3 eV, the lowest energy that is looked at, so no onset is given. A clear window, in which it stays under 1 just above the plasmon, is looked for only where the plasmon lies under 5 eV.", "At 633 nm, by axis, ε is −0.11 + 12i perpendicular to the bc plane, 0.88 + 6.9i along b and 0.93 + 10i along c. Depending on the polarisation, the reflectance runs from 34 to 45%, a contrast of 12 points by the unrounded values.", "Between 0.5 and 5 eV, a small sphere of it in water absorbs with its most prominent peak at 4.76 eV, where its cross-section for each volume is 47 μm² per μm³ and ε is 1.3 + 4.9i for the polarisation that absorbs most. The sphere's plasmon needs ε₁ near −3.5 and a small ε₂.", "From 0.3 eV, the lowest energy that is looked at, to 1.71 eV, ε₁ is negative for one polarisation and positive for another, and that is the widest of several such stretches. But to count as hyperbolic it has to be larger in size than ε₂ in both, and no such range is 0.05 eV wide. Within that stretch it comes nearest at 0.93 eV, where ε is −7.0 + 27i along b and 5.0 + 19i at 5° from a."]}, "run_times": {"this_property": ["r²SCAN single point with independent-particle optics (7 atoms, 600 k-points, 54 empty bands): 56 min on 4 vCPUs (AMD EPYC)."]}}